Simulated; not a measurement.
{"formula": "Ag2ZnAl", "space_group": "Cm", "property": "optical response and colour of a metal", "method": {"name": "r²SCAN", "program": "dft", "known_error": "In our tests on 21 metals, its reflectance near 633 nm missed the measured one by 4 percentage points in the median, but by 19 to 28 in copper, TiN and AuAl₂, and in an earlier test by 38 in VN."}, "notes": ["The spectrum is that of independent particles, without local fields or spin–orbit coupling. The free electrons' damping isn't calculated, but taken as 0.1 eV. The transitions between bands are smeared by 0.1 eV, and their lifetimes, which would smooth peaks and dips, are left out.", "A reflectance is a flat surface's at normal incidence, and the colour is that of its mirror reflection in daylight. They and ε are means over polarisations. The film is free-standing and has that mean ε, and the sunlight is AM1.5G. The sphere is far smaller than the wavelength, and a value for a range is a mean over photon energy. The dip is the lowest clear local minimum from 390 to 750 nm, and its place is only rough.", "r²SCAN puts the filled d bands of Ag too high, so any transitions from them begin too low, in a true metal by some tenths of an eV.", "The lowest plasmon is taken as the first energy at which ε₁ rises through zero with an ε₂ under 2, or under 5 if that zero is sharp. The strongest peak of energy loss can lie far higher. Over 8 eV ε₁ often grazes zero, so the plasmon can be many eV wide, and another zero could have counted. Its energy hasn't been tested against measurement."], "caution": "The crystal's structure or ground state is in some doubt; see the notes after the results.", "structure": {"cell": {"a": 10.135, "b": 2.916, "c": 4.801, "beta": 116.23}, "sites": [["Ag", "2a", 0, 0, 0], ["Ag", "2a", 0.2438, 0, 0.5916], ["Zn", "2a", 0.4941, 0, 0.4958], ["Al", "2a", 0.7487, 0, 0.0953]], "relaxed_in": "r²SCAN", "starting_structure": "a calculated one from the Alexandria database"}, "values": {"unscreened_plasma_energy_of_free_electrons_eV": 7.6, "least_unscreened_plasma_energy_over_polarisations_eV": 7.43, "polarisation_of_plasmon_and_onset": "none, as they are those of the mean ε", "lowest_plasmon_eV": 11.2, "interband_onset_eV": null, "reflectance_percent": {"450 nm": 67, "550 nm": 66, "633 nm": 66, "650 nm": 65}, "permittivity_at_633_nm": {"ε1": -10, "ε2": 24}, "dip_in_reflectance": {"wavelength_nm": 710, "reflectance_percent": 64}, "interband_ε2": {"0.5 eV": 51, "0.75 eV": 41, "1 eV": 24, "1.25 eV": 15, "1.5 eV": 18, "2 eV": 23, "3 eV": 13, "5 eV": 3.2}, "plasmonic_quality_−ε1/ε2_at_633_nm": 0.41, "colour_CIELAB": {"L*": 85, "a*": 0, "b*": -1, "C*": 1}, "sunlight_absorbed_by_an_opaque_piece_percent": 27, "daylight_through_a_10_nm_film_percent": 18, "width_of_hyperbolic_range_eV": 0.0, "absorption_of_a_small_sphere_in_water_um2_per_um3": {"400 to 700 nm": 12, "700 to 1350 nm": 4.2}, "mean_interband_ε2_from_800_to_2500_nm": 28}, "ground_state": {"method": "r²SCAN", "program": "dft", "energy_above_hull_meV_per_atom": 11, "magnetic_order": "none"}, "notes_on_the_results": {"notes": ["The free electrons' plasma energy is 7.60 eV (7.9 at 22° from c, 7.5 along b and 7.4 at 48° from a). With the transitions between bands, the lowest plasmon lies at 11.20 eV, where the mean ε₁ rises through zero and ε₂, with the free electrons' part, is 1.6.", "Up to 8 eV, the mean ε₂ of the transitions between bands has local peaks of 52 at 0.5 eV and 24 at 1.9 eV. It is already over 1 at 0.3 eV, the lowest energy that is looked at, so no onset is given. A clear window, in which it stays under 1 just above the plasmon, is looked for only where the plasmon lies under 5 eV.", "The absorption of a small sphere of it in water has no strong, clear peak between 0.5 and 5 eV, but rises to 170 μm² per μm³ by 5 eV. The sphere's plasmon needs ε₁ near −3.5 and a small ε₂.", "The remaining notes are on the crystal's structure and ground state.", "The crystal's relaxation moved far from the starting structure."]}, "run_times": {"this_property": ["r²SCAN single point with independent-particle optics (4 atoms, 960 k-points, 480-point k-mesh for the optics, 47 bands, k·p interpolation between the k-points): 69 s on 4 vCPUs (Intel Xeon)."]}}